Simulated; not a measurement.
{"formula": "ThSe3", "space_group": "P2_1/m", "property": "quasiparticle band gap", "method": {"name": "G₀W₀ from r²SCAN, without phonons or spin–orbit coupling, but for the values that name the coupling", "program": "dft", "known_error": "In our tests on two compounds of thorium, G₀W₀ from r²SCAN lay 0.3 to 1.0 eV above the measured optical gap."}, "notes": ["For the gap with spin–orbit coupling, each band edge is moved as the coupling moves it in r²SCAN.", "Excitons absorb light below this gap: by some tens of meV in a covalent semiconductor, by up to several tenths of an eV in an oxide, and by 1 to 4 eV where molecular ions or separate groups, such as NO₂⁻ or VO₄³⁻, hold them.", "The DFT code gives the quasiparticle levels, and our own scripts extrapolate them in plane waves and k-points and interpolate them onto a denser mesh of k-points.", "Coordinates of k are in the reciprocal axes of the conventional cell."], "structure": {"cell": {"a": 5.746, "b": 4.239, "c": 9.624, "beta": 97.33}, "sites": [["Th", "2e", 0.2161, 0.25, 0.3412], ["Se", "2e", 0.0355, 0.25, 0.8334], ["Se", "2e", 0.6255, 0.25, 0.8437], ["Se", "2e", 0.736, 0.25, 0.4388]], "relaxed_in": "r²SCAN+rVV10", "starting_structure": "a calculated one from the Materials Project"}, "values": {"band_gap_eV": 2.56, "gap_type": "direct, or nearly so", "valence_top_at": "zone-boundary point k = (0.5, 0, 0)", "conduction_bottom_at": "zone-boundary point k = (0.5, 0, 0)", "least_direct_gap_eV": 2.56, "numerical_error_eV": 0.06, "quasiparticle_weight_at_valence_top": 0.77, "quasiparticle_weight_at_conduction_bottom": 0.79, "gap_between_the_same_states_in_r²SCAN_eV": 1.53, "gap_between_the_same_states_with_bare_exchange_eV": 7.3, "band_gap_with_spin_orbit_eV": 2.52, "least_direct_gap_with_spin_orbit_eV": 2.52}, "ground_state": {"method": "r²SCAN+rVV10", "program": "dft", "energy_above_hull_meV_per_atom": 6, "band_gap_eV": 1.48, "band_gap_with_spin_orbit_eV": 1.42, "magnetic_order": "none"}, "notes_on_the_results": {"notes": ["G₀W₀ starts from r²SCAN without rVV10, whose gap on this structure is 1.50 eV.", "Other k-points, in another valley or along a flat band, lie so near an edge in energy that whether the gap is direct is too close to tell. Taken at face value, the valence band is 0.03 eV lower at a point near k = (0.29, 0.03, −0.1) than at the zone-boundary point k = (0.5, 0, 0), and the conduction band is 0.03 eV higher at a point near k = (0.5, 0.1, −0.33) than at the zone-boundary point k = (0.5, 0, 0).", "In r²SCAN+rVV10 the valence-band top lies elsewhere, at a point near k = (0, 0.14, 0). G₀W₀ puts the band there 0.06 eV below its own top.", "On 64 k-points, with the screening and the empty bands cut off at 100 eV, G₀W₀'s gap is an unconverged 2.49 eV. Extrapolating the mesh, from 30 and 64 points, changes that by +0.02 eV. Extrapolating the basis, by runs with harder PAW files and cutoffs of up to 260 eV on a coarser mesh, and by a remainder that is fitted to higher cutoffs in small cells, changes it by +0.06 eV. The numerical error is about ±0.06 eV, mostly from the basis."]}, "run_times": {"this_property": ["G₀W₀@r²SCAN quasiparticle energies with their ground state, 2 runs (8 atoms): 26 s (30 k-points, 588 bands, 100 eV screening cutoff) and 74 s (4 k-points, 2,273 bands, 260 eV screening cutoff) on 16 vCPUs (Intel Xeon).", "G₀W₀@r²SCAN quasiparticle energies with their ground state (8 atoms, 64 k-points, 588 bands, 100 eV screening cutoff): 52 s on 60 vCPUs (Intel Xeon).", "G₀W₀@r²SCAN quasiparticle energies with their ground state, 3 runs (8 atoms, 4 k-points): from 15 s (588 bands, 100 eV screening cutoff) to 51 s (1,179 bands, 165 eV screening cutoff) on 4 vCPUs (Intel Xeon), summing to 88 s.", "r²SCAN+rVV10 single point with band energies, 2 runs (8 atoms, 48 k-points): 15 s (bands at 26 k-points) and 16 s (bands at 2 k-points) on 4 vCPUs (Intel Xeon).", "r²SCAN single point, 2 runs (8 atoms): 11 s (48 k-points) and 18 s (180 k-points) on 4 vCPUs (AMD EPYC).", "r²SCAN single point with band energies, 3 runs (8 atoms, 48 k-points): from 11 s (bands at 15 k-points) to 21 s (bands at 104 k-points) on 4 vCPUs (AMD EPYC), summing to 48 s.", "r²SCAN+SOC single point with band energies (8 atoms, 48 k-points, with a search for the band edges over many further k-points): 16 s on 16 vCPUs (AMD EPYC).", "r²SCAN single point with band energies (8 atoms, 48 k-points, bands at 2 k-points): 14 s on 4 vCPUs (Intel Xeon).", "Together these used 97 vCPU-minutes."]}}